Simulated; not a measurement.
{"formula": "CsYCdSe3", "space_group": "Cmcm", "property": "point defect", "of": {"defect": "Co on Y's site"}, "method": {"name": "HSE06 supercell at one k-point, with the atoms held where r²SCAN+rVV10 left them after a search in PBEsol, and corrected for its size", "program": "VASP 6.6.1, with our DFT code for the band gap and the permittivities, and pydefect 0.10.1 for the correction", "known_error": "Twelve levels of V to Ni in five semiconductors, none an oxide or halide, lay 0.2 eV too near the valence band on average and up to 0.75."}, "notes": ["Charges from +4 to −2 were calculated, in a supercell of 48 atoms whose images lie 10.2 Å apart. There, at one mean-value k-point, away from Γ, VASP relaxed 38 defect structures with PBEsol, and then, with r²SCAN+rVV10, the best at each charge that the defect held. A relaxation stops, often at its first step in the second functional, once it is predicted to gain under 4 meV more in the first or 8 meV in the second, and that gain is counted. One that runs out of steps may have up to 50 meV left. The size correction (after Kumagai and Oba) uses a static permittivity of 7.0 to 13.3 by axis.", "VASP then ran HSE06 on five of the defect's structures and on the perfect cell, with the atoms held. Those are the states that were stable in r²SCAN or might become so, with any other spin that lay lowest in PBEsol but that neither of the two could hold, and the hybrid hasn't tested any other charge. The valence-band top is the perfect cell's highest level, moved by r²SCAN's step from its k-point to the true top, and the gap of 3.1 eV is HSE06's by our DFT code.", "An electron that might trap itself beside it wasn't sought. Only the nearest neighbours are listed, so longer bonds may be left out.", "The remaining notes are on the crystal's structure and ground state.", "The gap in r²SCAN+rVV10 is typically 20 to 30% too narrow, by our tests."], "caution": "Some of these results are doubtful; see the notes after them.", "structure": {"cell": {"a": 4.247, "b": 15.82, "c": 11.094}, "sites": [["Cs", "4c", 0, 0.2571, 0.25], ["Y", "4a", 0, 0, 0], ["Cd", "4c", 0, 0.5431, 0.25], ["Se", "4c", 0, 0.9407, 0.25], ["Se", "8f", 0, 0.379, 0.5444]], "relaxed_in": "r²SCAN+rVV10", "starting_structure": "a measured one from the Crystallography Open Database"}, "values": {"host_band_gap_eV": 3.14, "stable_charges": [2, 0, -1, -2], "transition_levels": [{"charges": "+2/0", "above_valence_band_eV": 0.19, "below_conduction_band_eV": 2.95}, {"charges": "0/-1", "above_valence_band_eV": 0.74, "below_conduction_band_eV": 2.4}, {"charges": "-1/-2", "above_valence_band_eV": 2.74, "below_conduction_band_eV": 0.4}]}, "ground_state": {"method": "r²SCAN+rVV10", "program": "our DFT code", "energy_above_hull_meV_per_atom": 0, "magnetic_order": "none"}, "notes_on_the_results": {"notes": ["As the Fermi level rises through the gap, the defect's charge goes from +2 to 0, then −1, then −2. (+2/0) lies 0.19 eV above the valence-band top and 2.95 eV below the conduction-band bottom. It takes more than one electron at once (negative U), and there the charge +1 lies 0.44 eV higher. (0/−1) lies 0.74 eV above the valence-band top and 2.40 eV below the conduction-band bottom. (−1/−2) lies 2.74 eV above the valence-band top and 0.40 eV below the conduction-band bottom.", "Counting from the valence-band top, the study from r²SCAN+rVV10's energies, in the same gap, has (+2/0) at 0.16 eV; (0/−1) at 1.01 eV; (−1/−2) at 2.50 eV.", "At a charge of 0, with two unpaired electrons and 85% of the atoms' spin on one Co, it has 6 Se at 2.49 to 3.09 Å, where Y had 6 Se at 2.90 to 2.93 Å. At a charge of −1, with three unpaired electrons and 93% of the atoms' spin on one Co, it has 6 Se at 2.67 to 3.05 Å, where Y had 6 Se at 2.90 to 2.93 Å. At a charge of −2, with two unpaired electrons and 98% of the atoms' spin on one Co, it has 5 Se at 2.72 to 3.04 Å and 2 Cd at 2.98 to 3.15 Å, where Y had 6 Se at 2.90 to 2.93 Å (of which 1 Se is now 3.66 Å away), and lies 0.4 Å off the site. At a charge of +2, with four unpaired electrons and 76% of the atoms' spin on one Co, it has 5 Se at 2.38 to 2.72 Å, where Y had 6 Se at 2.90 to 2.93 Å (of which 1 Se is now 3.77 Å away), and lies 0.8 Å off the site, and 2 Se atoms have moved 0.9 Å towards the defect's site, and two Se have formed a bond of 2.39 Å.", "Where Co has a partly filled d or f shell, its levels are less sure, since its structures and spins come from semilocal functionals, and a hybrid too can misplace such a shell. That near the valence-band top, and at so high a charge, (+2/0) may not lie in the gap at all, given the error of the correction for the cell's size.", "HSE06 often makes so wide a gap too narrow, by a few tenths of an eV or, in the widest, by over 2 eV, so levels may lie further from one edge or both than is given, and one just inside the true gap may be missed."]}, "run_times": {"this_property": ["Our DFT code, r²SCAN single point, 2 runs (12 atoms): 15 s (24 k-points) and 19 s (120 k-points) on 4 vCPUs (AMD EPYC).", "Our DFT code, r²SCAN single point with band energies (12 atoms, 24 k-points, bands at 49 k-points): 9 s on 16 vCPUs (Intel Xeon).", "Our DFT code, r²SCAN single point with band energies (12 atoms, 24 k-points, bands at 8 k-points): 12 s on 4 vCPUs (AMD EPYC).", "Our DFT code, HSE06 single point with band energies (12 atoms, 24 k-points, bands at 1 k-point): 77 s on 16 vCPUs (AMD EPYC).", "Our DFT code, r²SCAN single point with band energies (12 atoms, 81 k-points, bands at 4 k-points): 21 s on 4 vCPUs (Intel Xeon).", "Our DFT code, r²SCAN DFPT Γ-point phonons, permittivity and Born charges with their ground state (12 atoms, 40 k-points, further k-points of its own for the field's response): 59 s on 16 vCPUs (AMD EPYC).", "pydefect, finite-size charge corrections, 50 runs: 1 to 4 s each on 4 vCPUs, summing to 1.9 min.", "Its runs, timed or not, include those on the perfect crystal, and the semilocal search for the defect's structures."]}}